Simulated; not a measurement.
{"formula": "C10H18O6", "space_group": "P2_1/c", "property": "Bader charges", "method": {"name": "r²SCAN+rVV10, with Bader's analysis of the density", "program": "our DFT code", "known_error": "In our tests on over 100 crystals, our DFT code's and VASP's mean charges of an element differed by 0.01 e in the median, and by about 0.3 e at most, in perchlorates, where our DFT code's match a calculation with all the electrons."}, "notes": ["Sites are numbered by element in the order of the structure's list, and are given only where an element's atoms differ by 0.05 e or more.", "A Bader charge is not an oxidation state: in a salt it's usually smaller, and in an alloy it also counts how the atoms share the space.", "Our own script averages the atoms' charges, and gives any maximum of the density on a bond between two like atoms of a non-metal or metalloid to those atoms.", "The remaining notes are on the crystal's structure and ground state.", "In a crystal of molecules, the gap in r²SCAN+rVV10 was typically 35 to 45% narrower than by G₀W₀ in our tests."], "structure": {"cell": {"a": 5.713, "b": 10.733, "c": 8.061, "beta": 89.46}, "sites": [["C", "4e", 0.0098, 0.0717, 0.0028], ["C", "4e", 0.0047, 0.6246, 0.6725], ["C", "4e", 0.2353, 0.1102, 0.0887], ["C", "4e", 0.2309, 0.5872, 0.7569], ["C", "4e", 0.2571, 0.0539, 0.2616], ["H", "4e", -0.0066, 0.7261, 0.6664], ["H", "4e", 0.1435, 0.0914, 0.7525], ["H", "4e", 0.1205, 0.0896, 0.3451], ["H", "4e", 0.1995, 0.7064, 0.4151], ["H", "4e", 0.2435, 0.212, 0.0965], ["H", "4e", 0.3605, 0.6092, 0.9836], ["H", "4e", 0.3852, 0.0806, 0.0133], ["H", "4e", 0.3811, 0.627, 0.6891], ["H", "4e", 0.4019, 0.5841, 0.2514], ["O", "4e", 0.1876, 0.6148, 0.4022], ["O", "4e", 0.2241, 0.6376, 0.921], ["O", "4e", 0.4751, 0.0882, 0.334]], "relaxed_in": "r²SCAN+rVV10", "starting_structure": "a measured one from the Crystallography Open Database"}, "values": {"mean_charges_e": {"C": 0.31, "H": 0.23, "O": -1.2}, "charges_of_unlike_sites_e": {"C1": 0.53, "C2": 0.0, "C3": -0.01, "C4": 0.51, "C5": 0.51, "H1": 0.03, "H2": 0.03, "H3": 0.04, "H4": 0.63, "H5": 0.02, "H6": 0.63, "H7": 0.03, "H8": 0.02, "H9": 0.62}, "mean_basin_volumes_Å3": {"C": 6.6, "H": 4.8, "O": 15.6}}, "ground_state": {"method": "r²SCAN+rVV10", "program": "our DFT code", "energy_above_hull_meV_per_atom": 138, "magnetic_order": "none"}, "notes_on_the_results": {"notes": ["The remaining notes are on the crystal's structure and ground state.", "Its volume ends 6% smaller than in the measured structure from which it began. The calculation leaves out thermal and zero-point expansion."]}, "run_times": {"this_property": ["Our DFT code, r²SCAN+rVV10 single point with Bader charges (68 atoms, 84 k-points): 36 s on 16 vCPUs (Intel Xeon)."]}}